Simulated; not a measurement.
{"fragment": "C2H2", "formula": "C2H2", "face": "TiSi(210)", "about": "Part of a network of reactions for the thermal atomic layer deposition of TiSi on itself. The slab was cut from the crystal at rev-vdW-DF2's lattice (a = 6.520, b = 3.632, c = 4.994 Å), and is 8.2 Å thick, with its lowest 56% of atoms held and Si outermost. In rev-vdW-DF2 it had the lowest surface energy of 38 endings of 9 low-index faces that aren't polar, each in its smallest cell, at chemical potentials midway between those of the film's equilibria with its two neighbouring solids. In rev-vdW-DF2's tests of this slab with Cl, CO and an adatom, a finer k-mesh than the energies' moved an energy of adsorption by up to 0.005 eV (0.3%), a wider cell (where the site was the same) by 0.006 eV (0.4%), and more held layers by 0.03 eV (1.6%), where the percentages are of those energies' mean size.", "method": "Plane-wave PAW DFT. rev-vdW-DF2 made the structures and vibrations, from starts that learned potentials proposed, and r²SCAN+rVV10, optB88-vdW and RPBE are single points on those structures. optB88-vdW is close kin to rev-vdW-DF2, so their agreement shows little, and RPBE has no dispersion, so it binds large fragments too weakly. A star marks what is adsorbed. Each fragment is alone in its cell on a clean face, where a film that grows is crowded and rough. Energies are electronic, with no zero-point energy unless they say so. The slab is Ti32Si32, with its lowest 36 atoms held, in a cell of 0.97 nm² by 22.5 Å, with a dipole correction. Its k-mesh is 2×2 shifted for structures and 3×3 shifted for energies, which are extrapolated from a Gaussian smearing of 0.2 eV. Each energy had a search for lower electronic states. rev-vdW-DF2's also tested for a magnet, and the other methods have spin only where it found one. Free molecules and solids were relaxed in rev-vdW-DF2 too, in cells and meshes of their own, and each method has one cutoff for them and the slab. Atoms count as bonded within 1.22 times the sum of their covalent radii plus 0.1 Å, and hollows of different stacking aren't told apart. Wavenumbers are with the slab held still, so by the reduced mass the stretch of a bond to one of its atoms is too low, by up to about half where that atom is much the lighter.", "search": "The learned potential PET-MAD relaxed 40 starts, which were made by docking it at random sites. It then tried 16 changes to the lowest. Another learned potential relaxed 96 more starts. DFT relaxed 3 of the proposed structures.", "known_errors": ["Against 9 binding energies of H, O and small molecules on Ru, Rh and Ir, derived from measurements, the mean absolute error was 0.33 eV (29% of the mean size) in rev-vdW-DF2, 0.49 (43%) in r²SCAN+rVV10, 0.33 (29%) in optB88-vdW and 0.29 (25%) in RPBE. In rev-vdW-DF2, all of them were too strong. RPBE's error is mostly that of NH₃ and two alkanes, which it binds too weakly or not at all. In rev-vdW-DF2, 7 differences between them of over 0.2 eV (0.61 on average) were 25% off, and 100% had the right sign. So rev-vdW-DF2 missed our pass mark (0.2 eV and 25%, with differences under 50% off and 85% right in sign). Trends between faces are barely tested. No measured case had a halogen, a precursor or a large ligand, or was on Mo or a compound.", "A random 75 early fragments were searched again, about three times as hard and from another seed. In rev-vdW-DF2 that found a state over 0.1 eV lower (3% of a mean formation energy) in 6 of them, by at most 0.8 eV. The larger ones among them had had about 50 to 65 starts on PET-MAD, where later ones have 112."], "adsorption_energy_eV": {"reaction": "C2H2(g) → C2H2*", "rev-vdW-DF2": -2.58, "r²SCAN+rVV10": -2.73, "optB88-vdW": -2.46, "RPBE": -1.79, "range": "0.94 eV, 39% of their mean size (0.27 eV without RPBE)", "signs": "agree"}, "formation_energy_eV": {"reaction": "2 CH4(g) → C2H2* + 3 H2(g)", "rev-vdW-DF2": 1.92, "r²SCAN+rVV10": 2.18, "optB88-vdW": 1.97, "RPBE": 2.74, "range": "0.82 eV, 37% of their mean size (0.26 eV without RPBE)", "signs": "agree"}, "desorption": {"about": "Whole, by detailed balance with an ideal gas, assuming that every collision sticks with no barrier, on 15 sites a nm². It may react sooner. The adsorbate's atoms vibrate harmonically on a rigid slab, with imaginary modes and those under 50 cm⁻¹ raised to that, which understates the entropy of what is loosely bound.", "°C": [200, 300, 400], "rev-vdW-DF2_zero_point_change_on_adsorbing_eV": 0.09, "free_energy_of_adsorption_at_10_Pa_eV": {"rev-vdW-DF2": [-1.3, -1.04, -0.78], "r²SCAN+rVV10": [-1.45, -1.19, -0.93], "optB88-vdW": [-1.18, -0.92, -0.66], "RPBE": [-0.51, -0.25, 0.01]}, "log10_rate_constant_per_s": {"rev-vdW-DF2": [-9.7, -5.0, -1.7], "r²SCAN+rVV10": [-11.3, -6.3, -2.9], "optB88-vdW": [-8.4, -4.0, -0.8], "RPBE": [-1.3, 1.9, 4.2], "range": [10.0, 8.2, 7.1], "range_without_RPBE": [2.9, 2.3, 2.1]}}, "in_rev-vdW-DF2": {"bonded": "C to 1 Si and 2 Ti (×2)", "bonds_to_the_slab_Å": {"C1–Si(s)": [1.96], "C1–Ti(s)": [2.2, 2.3], "C3–Si(s)": [1.92], "C3–Ti(s)": [2.28, 2.34]}, "own_bonds_Å": {"C1–H2": 1.1, "C1–C3": 1.42, "C3–H4": 1.1}, "bader_charge_e": -1.82, "bader_charges_e": {"C1": -0.95, "H2": 0.06, "C3": -0.99, "H4": 0.06}, "work_function_eV": {"clean": 4.59, "with_it": 4.25}, "d_band_centre_of_the_bonded_atoms_when_clean_eV": 1.05, "largest_move_of_a_slab_atom_Å": 0.12, "wavenumbers_cm-1": "288 313 358 450 576 697 796 1033 1172 1181 2994 3013", "poses_and_their_eV_above_it_on_the_structures_mesh": [["C to 1 Si and 2 Ti (×2)", 0.0], ["C to 1 Si and 2 Ti (×2)", 0.16], ["C to 1 Si and 2 Ti (×2)", 0.22]], "structure_Å": "C1 0.00 0.00 0.80; H2 -0.16 -0.65 1.67; C3 0.69 1.23 0.99; H4 1.02 1.44 2.02; Si(s) -0.69 -0.96 -0.76; Ti(s) 1.67 0.17 -0.78; Ti(s) -1.24 1.44 -0.32; Si(s) 0.94 2.80 -0.07"}, "run_times": ["a search for a fragment's poses with the learned potential PET-MAD (68 atoms): 111 s on 16 vCPUs (AMD EPYC).", "relaxations with a learned potential, and not DFT (68 atoms): 7 s on one shared H100.", "rev-vdW-DF2 relaxation of a slab, 4 runs (64 to 68 atoms): 33 to 52 s each on 16 vCPUs (AMD EPYC, Intel Xeon).", "rev-vdW-DF2 single point on a slab, with a search for lower electronic states, 3 runs (64 to 68 atoms): 15 to 281 s each on 16 vCPUs (AMD EPYC, Intel Xeon).", "r²SCAN+rVV10 single point on a slab, with a search for lower electronic states, 2 runs (64 to 68 atoms): 94 to 273 s each on 16 vCPUs (AMD EPYC, Intel Xeon).", "optB88-vdW single point on a slab, with a search for lower electronic states, 2 runs (64 to 68 atoms): 25 to 37 s each on 16 vCPUs (AMD EPYC, Intel Xeon).", "RPBE single point on a slab, with a search for lower electronic states, 2 runs (64 to 68 atoms): 58 to 60 s each on 16 vCPUs (Intel Xeon).", "rev-vdW-DF2 force constants of an adsorbate by finite differences in the DFT code (68 atoms): 196 s on 16 vCPUs (AMD EPYC)."]}